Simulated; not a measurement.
{"formula": "Sr3AlO4F", "space_group": "I4/mcm", "property": "band gap", "method": {"name": "HSE06, without phonons or spin–orbit coupling, but for the values that name the coupling", "program": "dft"}, "notes": ["Coordinates of k are in the reciprocal axes of the conventional cell."], "structure": {"cell": {"a": 6.754, "c": 11.158}, "sites": [["Sr", "4a", 0, 0, 0.25], ["Sr", "8h", 0.1678, 0.6678, 0], ["Al", "4b", 0, 0.5, 0.25], ["O", "16l", 0.1426, 0.6426, 0.3517], ["F", "4c", 0, 0, 0]], "relaxed_in": "r²SCAN", "starting_structure": "a calculated one from the Materials Project"}, "values": {"band_gap_eV": 5.92, "gap_type": "indirect", "valence_top_at": "zone-boundary point k = (0.5, 0.5, 0)", "conduction_bottom_at": "Γ", "least_direct_gap_eV": 6.31, "least_direct_gap_at": "Γ", "band_gap_with_spin_orbit_eV": 5.92}, "ground_state": {"method": "r²SCAN", "program": "dft", "energy_above_hull_meV_per_atom": 0, "band_gap_eV": 5.06, "magnetic_order": "none"}, "notes_on_the_results": {"notes": ["Spin–orbit coupling doesn't change the gap in r²SCAN on this structure, and so is taken not to change HSE06's."], "on_the_method": {"known_error": "In our tests on crystals other than halides to which it gave 4 to 6 eV, HSE06 missed 14 measured band gaps by 0.4 eV on average, nearly always too narrow, and 28 edges of absorption by as much, either way."}}, "run_times": {"this_property": ["HSE06 single point with band energies (18 atoms, 3×3×3 k-mesh, bands at 3 k-points): 49 s on 16 vCPUs (Intel Xeon).", "r²SCAN+SOC single point with band energies (18 atoms, 32 k-points, with a search for the band edges): 2.1 min on 16 vCPUs (Intel Xeon).", "Together these used 47 vCPU-minutes.", "Of these, the runs added for a study of the band edges with spin–orbit coupling used 34 vCPU-minutes."]}}